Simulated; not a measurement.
{"formula": "Mn4GaGeC2", "space_group": "P-6m2", "property": "relaxed structure and formation energy", "method": {"name": "r²SCAN", "program": "our DFT code", "known_error": "On magnetic metals in our tests, it missed measured formation enthalpies by 0.08 eV per atom and volumes by 2% on average. Its competing phases and elements may have used any of our builds. Put on one zero, their energies agreed within 0.13 meV per atom in nine of ten, but about one magnetic run in fifty ended in another state."}, "notes": ["A learned potential took the relaxation's first steps, and DFT finished it. No distortion of lower symmetry was looked for, except any that an order of spins or orbitals brings, so the crystal may be unstable against one.", "The hull is built from a list of measured and predicted phases of these elements, in the same method. Most of those were relaxed by a learned potential and then loosely by DFT, which in a few left the potential's cell as it was.", "In our tests the cohesive energies of 22 transition metals missed by 0.4 eV per atom on average, and a compound carries its elements' errors in proportion.", "The states at the Fermi level are averaged over about 0.1 eV.", "A label such as Mn1 counts that element's sites, in the structure's order.", "Our list of phases has no other structure of this formula, so none was compared.", "r²SCAN can give a metal moments that are too large, or that the real one lacks, and can choose the wrong order."], "caution": "Some of these results are doubtful; see the notes after them.", "structure": {"cell": {"a": 2.948, "c": 12.013}, "sites": [["Mn", "2g", 0, 0, 0.342], ["Mn", "2h", "1/3", "2/3", 0.1704], ["Ga", "1a", 0, 0, 0], ["Ge", "1d", "1/3", "2/3", 0.5], ["C", "2i", "2/3", "1/3", 0.2526]], "relaxed_in": "r²SCAN", "before_relaxation": {"source": "a calculated one from the Open Quantum Materials Database", "space_group": "P-6m2", "cell": {"a": 2.918, "c": 12.034}, "sites": [["Mn", "2g", 0, 0, 0.3395], ["Mn", "2h", "1/3", "2/3", 0.1675], ["Ga", "1a", 0, 0, 0], ["Ge", "1d", "1/3", "2/3", 0.5], ["C", "2i", "2/3", "1/3", 0.2517]]}}, "values": {"formation_energy_eV_per_atom": -0.103, "energy_above_hull_meV_per_atom": 54, "cohesive_energy_eV_per_atom": 4.46, "band_gap_eV": 0.0, "states_at_fermi_level_per_eV_per_atom": 0.27, "unenhanced_sommerfeld_coefficient_mJ_per_K2_per_mol_of_atoms": 0.63, "density_g_per_cm3": 7.09, "volume_Å3_per_atom": 11.31, "magnetic_order": "ferrimagnetic", "kind_of_order_is_decided_in_this_method": false, "net_moment_μB_per_formula_unit": 4.74, "dimensions_of_bonding": 3, "is_polar": false, "nearest_neighbours_Å": {"Mn–C": 1.97, "Mn–Ge": 2.55, "Mn–Ga": 2.66}, "neighbours": {"Mn1": "3 C at 2.01 Å, 3 Ge at 2.55 Å and 9 Mn (3 at 2.67 and 6 at 2.95 Å)", "Mn2": "3 C at 1.97 Å, 3 Ga at 2.66 Å and 9 Mn (3 at 2.67 and 6 at 2.95 Å)", "Ga": "6 Mn at 2.66 Å and 6 Ga at 2.95 Å [anticuboctahedron]", "Ge": "6 Mn at 2.55 Å and 6 Ge at 2.95 Å [distorted anticuboctahedron]", "C": "6 Mn (3 at 1.97 and 3 at 2.01 Å) [CMn₆ octahedron, angles 84 to 97°]"}, "lowest_mixture_of_other_formulas": [{"formula": "Mn2GaC", "space_group": "P6_3/mmc", "share_of_atoms": 0.5, "formation_energy_eV_per_atom": -0.173, "structure_is_by_analogy": true}, {"formula": "Mn5Ge3", "space_group": "P6_3/mcm", "share_of_atoms": 0.25, "formation_energy_eV_per_atom": -0.193, "structure_is_from": "the Materials Project"}, {"formula": "Mn3GeC", "space_group": "Cmcm", "share_of_atoms": 0.156, "formation_energy_eV_per_atom": -0.142, "structure_is_by_analogy": true}, {"formula": "C", "share_of_atoms": 0.094}], "energy_above_that_mixture_meV_per_atom": 54}, "repeats": [{"of": "relaxation and ground state", "report": ["VASP relaxed Mn₄GaGeC₂ again in r²SCAN, from our DFT code's structure but with its own starting spins, with VASP's own PAW files and energies of the elements. Our DFT code's values are in brackets.", "It has space group P-6m2, with a = 2.952 Å (2.948 Å), c = 12.012 Å (12.013 Å), and no atom shifted by more than 0.002 Å within the cell.", "Formation energy: −0.098 eV per atom (−0.103).", "Volume: 11.33 Å³ per atom (11.31).", "Gap: 0.00 eV (0.00).", "Net moment: 4.75 μB per formula unit (4.74).", "Largest site moment: 2.36 μB (2.35).", "Magnetism: undecided, since the lowest states are too close to rank with confidence. One has opposed spins and no net moment, and the results here are for another, which is ferrimagnetic, with a net moment of 4.75 μB per formula unit (μ₀M = 0.610 T). Spins are opposed in half of the Mn1–Mn2 pairs at 2.68 Å and in none of the Mn1–Mn1 pairs at 2.95 Å. The moments within atomic spheres, whose radii are about 0.4 of each atom's shortest bond and so grow with it, are Mn1 2.26 and 2.23; Mn2 2.36 and −2.09; Ge −0.08; C 0.02 and −0.27 μB.", "This is the lowest state found from 24 collinear starts. On the structure relaxed from parallel spins, rougher runs with fewer k-points give the states these energies in meV per Mn, by the share of pairs that are opposed: all of Mn1–Mn2 at 2.69 Å, all of Mn1–Mn1 at 3.83 Å and all of Mn2–Mn2 at 4.07 Å, −18.6; this order (half of Mn1–Mn2 at 2.69 Å, none of Mn1–Mn1 at 3.83 Å and all of Mn2–Mn2 at 4.07 Å), −16.9; all of Mn1–Mn2 at 2.69 Å, all of Mn1–Mn1 at 3.83 Å and none of Mn2–Mn2 at 4.07 Å, −14.4; parallel, 0. With each relaxed and with the full k-points, this state lies 23 meV per Mn below parallel spins. The order that is lowest in the list ends 0.3 meV per Mn above this one. The list leaves out further states, from −13.9 up.", "This order shifts atoms by up to 0.03 Å, which is averaged out in the structure above."], "run_times": {"this_calculation": ["The learned potential PET-OMat, finite-difference Hessian to precondition DFT's relaxation, 9 runs: from 10 s to 12 s (both of those: 8 atoms) on 4 vCPUs (AMD EPYC), summing to 99 s."]}}], "notes_on_the_results": {"notes": ["Through its 3 C, each Mn shares edges with 3 Mn, and corners with 9 Mn (Mn–C–Mn 94 to 178°). That count leaves out Ga and Ge.", "The formation energy is relative to antiferromagnetic δ-Mn (lower in r²SCAN than its usual form), α-Ga, diamond Ge and graphite.", "The Mn₃GeC in the mixture lies 27 meV per atom below a measured form, which is in space group I4/mcm (COD 1534293).", "The magnetic order is undecided, since the lowest states are too close to rank with confidence.", "In its magnetic order, a distortion shifts atoms by up to 0.03 Å, which is averaged out in the structure that is given.", "Its electrons could fill whole bands, but these overlap the next by at least 1.31 eV."]}, "run_times": {"relaxation_and_ground_state": ["The learned potential PET-OMat, first guess at the structure, which DFT may not use (8 atoms): 9 s on 4 vCPUs (AMD EPYC).", "Our DFT code, r²SCAN single point, 24 runs: from 8 s (8 atoms, 128 k-points, spin-polarised) to 29 s (8 atoms, 1,156 k-points, spin-polarised) on 4 vCPUs (AMD EPYC), summing to 6.5 min.", "Our DFT code, r²SCAN single point, 11 runs (spin-polarised): from 10 s (8 atoms, 1,156 k-points) to 17 s (16 atoms, 392 k-points, light settings) on 16 vCPUs (AMD EPYC), summing to 2.7 min.", "Our DFT code, r²SCAN relaxation, 8 runs (spin-polarised): from 13 s (8 atoms, 507 k-points, 6 steps) to 29 s (16 atoms, 252 k-points, 6 steps) on 16 vCPUs (AMD EPYC), summing to 2.6 min.", "Our DFT code, r²SCAN single point with band energies (8 atoms, 1,156 k-points, bands at 298 k-points, spin-polarised): 23 s on 16 vCPUs (AMD EPYC).", "Together these used 2.0 vCPU-hours."]}}